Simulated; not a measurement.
{"step": "WCl3* → WCl2* + Cl*", "face": "W(110)", "about": "Part of a network of reactions for the thermal atomic layer deposition of W on itself. The slab was cut from the crystal at rev-vdW-DF2's lattice (a = 3.172 Å), and is 6.7 Å thick, with its lowest 50% of atoms held. In rev-vdW-DF2's tests of this slab with Cl, CO and an adatom, a finer k-mesh than the energies' moved an energy of adsorption by up to 0.04 eV (2.1%), a wider cell (where the site was the same) by 0.010 eV (0.5%), and more held layers by 0.02 eV (0.8%), where the percentages are of those energies' mean size.", "method": "Plane-wave PAW DFT in our DFT code. rev-vdW-DF2 made the structures and vibrations, from starts that learned potentials proposed, and r²SCAN+rVV10, optB88-vdW and RPBE are single points on those structures. optB88-vdW is close kin to rev-vdW-DF2, so their agreement shows little, and RPBE has no dispersion, so it binds large fragments too weakly. A star marks what is adsorbed. Each fragment is alone in its cell on a clean face, where a film that grows is crowded and rough. Energies are electronic, with no zero-point energy unless they say so. The slab is W64, with its lowest 32 atoms held, in a cell of 1.14 nm² by 25 Å, with a dipole correction. Its k-mesh is 3×3 for structures and 3×3 for energies, which are extrapolated from a Gaussian smearing of 0.2 eV. Each energy had a search for lower electronic states. rev-vdW-DF2's also tested for a magnet, and the other methods have spin only where it found one. Wavenumbers are with the slab held still, so by the reduced mass the stretch of a bond to one of its atoms is too low, by up to about half where that atom is much the lighter. Reactants and products are each at their lowest found, and apart, from runs that aren't among those timed here. Atoms count as bonded within 1.22 times the sum of their covalent radii plus 0.1 Å, and hollows of different stacking aren't told apart.", "search": "The learned potential PET-MAD began 18 scans and 40 guesses with the bonds half made, and refined the lowest, which it also tried at 24 other places. Another learned potential climbed from 32 copies of the lowest tops. A second search began from a low pose of WCl3* that DFT had relaxed. DFT tried 5 of the lowest paths, and a lower one may exist. Moves between sites and conformers are taken to be faster than the step. One calculator jumped between all these structures, which is the likely cause of any warning on its trajectory's energy.", "known_errors": ["Against 15 barriers of small molecules on Ru, Rh, Ir and NiAl, derived from measurements (three are those of functionals that match molecular beams, one of them RPBE), the mean absolute error was 0.41 eV (46% of the mean size) in rev-vdW-DF2, 0.50 (55%) in r²SCAN+rVV10, 0.35 (39%) in optB88-vdW and 0.16 (18%) in RPBE. On average rev-vdW-DF2 put the 7 from the gas 0.56 eV (77%) too low, the 5 splittings on the surface 0.29 eV (31%) too low and the 3 recombinations 0.28 eV (22%) too high. In rev-vdW-DF2, 29 differences between them of over 0.2 eV (0.87 on average) were 58% off, and 86% had the right sign. So rev-vdW-DF2 missed our pass mark (0.2 eV and 25%, with differences under 50% off and 85% right in sign). RPBE met it. Trends between faces are barely tested. No measured case had a halogen, a precursor or a large ligand, or was on Mo or a silicide.", "In all 26 whole reactions that were checked against tabulated enthalpies (of metal halides, carbonyls and RuO₄), all four methods put the way from the gaseous precursor to the film too far uphill, by a mean 1.6 to 1.9 eV a molecule (47% to 57% of the mean size). Their spread doesn't show this error, and how it's shared among the steps is unknown.", "A random 162 steps were searched again on PET-MAD alone, about three times as hard and from another seed. In rev-vdW-DF2 its top was over 0.1 eV lower (about 14% of a typical barrier) in 24, and that much higher in 11. Only 10 of the lower ones were converged saddles that lead to the products, and those were at most 0.5 eV lower.", "As a test of the program alone, VASP made r²SCAN+rVV10 single points on the same structures for 1099 steps of smaller fragments without spin. Its barriers differed from our DFT code's by a mean 0.004 eV (0.6% of their mean size), and by at most 0.03."], "outcome": "The top is a saddle that was converged on DFT's forces, with a negative curvature along its mode. DFT relaxations from its two sides gave the structures before and after it. Those could stop at 0.05 eV/Å, so either may be a shelf and no true minimum. The saddle's mode hardly changes the reacting W–Cl distance, so it's mainly another motion, such as a turn, a slide or an approach to the slab.", "top_above_the_reactants_eV": {"rev-vdW-DF2": 0.41, "r²SCAN+rVV10": 0.43, "optB88-vdW": 0.41, "RPBE": 0.56, "range": "0.15 eV, 33% of their mean size (0.02 eV without RPBE)"}, "reaction_energy_eV": {"rev-vdW-DF2": -0.89, "r²SCAN+rVV10": -1.0, "optB88-vdW": -0.84, "RPBE": -0.68, "range": "0.32 eV, 38% of their mean size (0.16 eV without RPBE)", "signs": "agree"}, "rates": {"about": "By transition-state theory, at kT/h over the highest in free energy of the top and the two sides, with no tunnelling, diffusion or count of equivalent paths. Where two fragments meet, a constant is per site, and is to be multiplied by both coverages. The adsorbate's atoms vibrate harmonically on a rigid slab, with imaginary modes and those under 50 cm⁻¹ raised to that, which understates the entropy of what is loosely bound.", "°C": [200, 300, 400], "forward": {"rev-vdW-DF2_zero_point_change_to_the_top_eV": -0.02, "rev-vdW-DF2_prefactor_over_the_top_at_300_°C_per_s": "5.0e+12", "log10_rate_constant_per_s": {"rev-vdW-DF2": [8.5, 9.3, 9.8], "r²SCAN+rVV10": [8.3, 9.1, 9.6], "optB88-vdW": [8.5, 9.3, 9.8], "RPBE": [6.9, 7.9, 8.6], "range": [1.6, 1.4, 1.2], "range_without_RPBE": [0.2, 0.2, 0.2]}}, "backward": {"rev-vdW-DF2_zero_point_change_to_the_top_eV": -0.01, "rev-vdW-DF2_prefactor_over_the_top_at_300_°C_per_s": "8.4e+12", "log10_rate_constant_per_s": {"rev-vdW-DF2": [-0.8, 1.6, 3.3], "r²SCAN+rVV10": [-2.1, 0.5, 2.4], "optB88-vdW": [-0.3, 2.1, 3.7], "RPBE": [-0.2, 2.1, 3.8], "range": [1.9, 1.6, 1.4], "range_without_RPBE": [1.8, 1.6, 1.3]}}}, "in_rev-vdW-DF2": {"apart": {"WCl3*": "W to 4 W; Cl to 1 W (×2)", "WCl2*": "W to 4 W; Cl to 1 W (×2)", "Cl*": "Cl to 3 W"}, "along_the_path": {"before": {"eV_against_the_top_on_the_structures_mesh": -0.4, "parting_W1–Cl4_Å": 2.36, "bonded": "W to 4 W; Cl to 1 W (×2)"}, "top": {"eV_against_the_top_on_the_structures_mesh": 0.0, "parting_W1–Cl4_Å": 2.46, "bonded": "W to 4 W; Cl to 1 W (×2)"}, "after": {"eV_against_the_top_on_the_structures_mesh": -1.3, "parting_W1–Cl4_Å": 4.98, "bonded": "W to 4 W; Cl to 1 W (×2); Cl to 3 W"}}, "at_the_top": {"bonds_to_the_slab_Å": {"W1–W(s)": [2.55, 2.61, 2.94, 2.94], "Cl2–W(s)": [2.51], "Cl3–W(s)": [2.51]}, "own_bonds_Å": {"W1–Cl2": 2.4, "W1–Cl3": 2.39, "W1–Cl4": 2.46}, "bader_charge_e": -0.91, "bader_charges_e": {"W1": 0.75, "Cl2": -0.55, "Cl3": -0.55, "Cl4": -0.56}, "work_function_eV": {"clean": 5.02, "with_it": 5.05}, "d_band_centre_of_the_bonded_atoms_when_clean_eV": 0.0, "largest_move_of_a_slab_atom_Å": 0.11, "wavenumbers_cm-1": "90i 39 57 74 110 121 154 185 190 233 292 298", "structure_Å": "W1 0.00 0.00 2.02; Cl2 1.82 -1.43 2.62; Cl3 -1.95 1.25 2.62; Cl4 1.33 1.85 2.97; W(s) -0.97 -1.37 0.02; W(s) -1.85 1.26 0.11; W(s) 1.80 -1.32 0.11; W(s) 0.93 1.32 0.04"}}, "run_times": ["a search for a fragment's poses with the learned potential PET-MAD (68 atoms): 316 s on 16 vCPUs (Intel Xeon).", "a search for a step's saddles with the learned potential PET-MAD, 2 runs (68 atoms): 334 to 498 s each on 16 vCPUs (AMD EPYC).", "rev-vdW-DF2 search for a saddle and its ends in our DFT code, with the learned potential PET-MAD choosing the steps, 3 runs (68 atoms): 794 to 5,092 s each on 16 vCPUs (AMD EPYC, Intel Xeon).", "rev-vdW-DF2 relaxation of a slab in our DFT code (64 atoms): 78 s on 16 vCPUs (Intel Xeon).", "rev-vdW-DF2 single point on a slab in our DFT code, with a search for lower electronic states, 3 runs (64 to 68 atoms): 122 to 370 s each on 16 vCPUs (AMD EPYC, Intel Xeon).", "r²SCAN+rVV10 single point on a slab in our DFT code, with a search for lower electronic states, 2 runs (64 to 68 atoms): 151 to 187 s each on 16 vCPUs (AMD EPYC).", "optB88-vdW single point on a slab in our DFT code, with a search for lower electronic states, 2 runs (64 to 68 atoms): 45 to 61 s each on 16 vCPUs (AMD EPYC, Intel Xeon).", "RPBE single point on a slab in our DFT code, with a search for lower electronic states, 2 runs (64 to 68 atoms): 29 to 98 s each on 16 vCPUs (AMD EPYC, Intel Xeon).", "searches for saddles and their ends with a learned potential, and not DFT (68 atoms): 17 s on one shared H100.", "rev-vdW-DF2 force constants of an adsorbate by finite differences in our DFT code (68 atoms): 918 s on 16 vCPUs (AMD EPYC)."]}